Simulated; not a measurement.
{"what": "The passage of one Bi atom through monolayer 1H-NbS₂ with two S vacancies, one in each face and as close as they can be.", "series": ["Metals through monolayer 1H-NbS₂ with two S vacancies, one in each face and as close as they can be (the metal changes)", "Bi through openings in monolayer 1H-NbS₂ (the opening changes)", "Bi through sheets with two chalcogen vacancies, one in each face and as close as they can be (the sheet changes)"], "method": "Plane-wave PAW DFT in our DFT code, with a smooth cutoff about 330 eV, Gaussian smearing of 0.1 eV, a dipole correction and a search for lower electronic states at each minimum and top. Structures, and every value that names no other method, are from rev-vdW-DF2 on a shifted 2×2 k-mesh, at its own lattice constant. The values of r²SCAN+rVV10, RPBE are single points at those structures, and not their own minima or saddles. RPBE has no dispersion. In our tests r²SCAN+rVV10 made cells of this sheet magnetic with no guest, which is probably false and makes that method's values noisy. Each value under energies includes the change that rev-vdW-DF2 gave on a shifted 4×4 k-mesh. The periodic cell is neutral, with one guest, and the sheet free-standing, with no substrate, metal film or field. Energies are static, with no zero-point or thermal terms, and with collinear spin and no spin–orbit coupling.", "search": "The learned potential PET-MAD-S 1.6 proposed the structures: it dropped the atom on up to ten spots of each face (or of one, where they're alike) and put it at 16 random places in the sheet, all within 2.5 Å of the defect's middle, and relaxed 13 ways through, of which 1 had its minima relaxed in DFT. The minima and tops given here were then relaxed in rev-vdW-DF2, with every atom free and the cell fixed, the tops by a climbing elastic band. The atom was also dropped into the widest channel in rev-vdW-DF2 itself. The path is the lowest over all those hops, which may be joined through copies by symmetry. Hops that looked far lower than the highest weren't climbed. No path was tried on which the atom stays behind in place of one of the sheet's, so a lower route may exist.", "lab_check": "The barriers are unchecked, as we found no measured one for a metal's passage through a known opening. Against related measurements, mostly on supported sheets or bulk crystals, r²SCAN+rVV10 missed two of our marks. Taking a top under the free atom's energy plus 0.3 eV as passable, it gave 4 of 5 reported outcomes (3 of them inferred with DFT's help), but not the only one that was blocked, Au at bilayer silica. For K on graphene it gave a binding 46% (0.46 eV) stronger, and a height just over 7% lower, than those on graphite, against marks of 25% and 7%. It met our marks on 6 bond lengths in graphene's holes (1.2% off on average; 4 are EXAFS fits of N-doped carbon powders) and on adatoms' sites and magnetism (5 of 6 right, but not Co's site).", "known_errors": "The search can miss a lower path or minimum. A second one, with other random starts and twice the effort, moved 5 of 58 random cases' barriers by over 0.1 eV: one down by 0.4 eV (53%), and four up by 8 to 14%. Another learned potential led DFT to a barrier over 0.1 eV lower in 2 of 27 (by 4 to 5%), and to such a deeper minimum in 1 of 28 (by 7% of its binding). Cells about twice as large moved 10 barriers by 0.05 eV on average (1.5% of their mean, but 45% of the smallest), and their binding energies by up to 7%, though the cases that depend most on the k-mesh weren't among them. In 4 cases VASP, on the same structures, differed by up to 0.02 eV in the barrier (at most 8%) and up to 0.13 eV in the binding energy (29% of that one).", "definitions": "A minimum counts if the guest has pulled none of the sheet's atoms from its place and lies within 3.3 Å of the defect's axis, or else only where no other was found. A landing is the lowest such one that an atom dropped from that side relaxed into, which can lie within the sheet, or at which the proposed paths stopped at over 2.1 Å from the middle on that side, if the way from there has the same top. A barrier is the path's top over that landing, so it leaves out the energy to get away again afterwards. The binding energy is the free atom's and the empty sheet's, less that of the deepest minimum that counts, which needn't lie on the path. A height is over the sheet's middle plane, as that lies about the atom. The solid metal is rhombohedral Bi.", "empty_sheet": {"cell": "Nb16S30", "unstrained_lattice_constant_A": 3.332, "faces_are_alike": true, "widest_straight_channel_radius_to_the_nuclei_A": 1.89, "cell_moment_muB": {"rev-vdW-DF2": 0.0, "r²SCAN+rVV10": 1.86, "RPBE": 0.59}, "work_function_of_the_upper_face_eV": 6.1, "about": "This is the lowest form that was found from starts near the plain cut. One whose atoms have hopped to other sites could be lower.", "largest_move_as_the_opening_relaxed_A": 0.08}, "free_atom_moment_muB": {"rev-vdW-DF2": 3.0, "r²SCAN+rVV10": 3.0, "RPBE": 3.0}, "energies": {"barrier_from_above_eV": {"rev-vdW-DF2": 2.1, "r²SCAN+rVV10": 1.98, "RPBE": 2.37}, "binding_energy_eV": {"rev-vdW-DF2": 3.4, "r²SCAN+rVV10": 2.99, "RPBE": 2.41}, "top_over_the_free_atom_eV": {"rev-vdW-DF2": -1.3, "r²SCAN+rVV10": -1.0, "RPBE": -0.05}, "deepest_minimum_over_the_solid_metal_eV": {"rev-vdW-DF2": -0.62}, "top_over_the_solid_metal_eV": {"rev-vdW-DF2": 1.48}, "deepest_minimum_over_an_adatom_on_the_perfect_sheet_eV": {"rev-vdW-DF2": -0.56, "r²SCAN+rVV10": -0.9, "RPBE": -0.51}, "top_over_an_adatom_on_the_perfect_sheet_eV": {"rev-vdW-DF2": 1.54, "r²SCAN+rVV10": 1.08, "RPBE": 1.86}}, "agreement": {"barrier_from_above": "The 3 functionals span 0.39 eV (19% of rev-vdW-DF2's value), and agree on the sign.", "binding_energy": "The 3 functionals span 0.99 eV (29% of rev-vdW-DF2's value), and agree on the sign.", "top_over_the_free_atom": "The 3 functionals span 1.25 eV (96% of rev-vdW-DF2's value), and agree on the sign."}, "rates": {"about": "log₁₀ of the passages a second of an atom at the upper landing, by Arrhenius's law with an assumed, and not calculated, attempt frequency of 10¹³ per second. It leaves out getting away on the far side, and the atom's leaving by easier ways.", "at_100_C": {"rev-vdW-DF2": -15.4, "r²SCAN+rVV10": -13.7, "RPBE": -19.0, "spread_in_decades": 5.3}, "at_400_C": {"rev-vdW-DF2": -2.7, "r²SCAN+rVV10": -1.8, "RPBE": -4.7, "spread_in_decades": 2.9}}, "landing_from_above": {"height_A": 2.44, "nearest_neighbours_A": {"Nb": [2.99, 3.1, 3.15]}, "guest_hirshfeld_moment_muB": 0.0, "guest_bader_charge_e": 0.4, "largest_move_of_a_sheet_atom_A": 0.15, "cell_moment_muB": {"rev-vdW-DF2": 0.0, "r²SCAN+rVV10": 2.62, "RPBE": 0.0}, "work_function_of_the_upper_face_eV": 5.82}, "top_of_the_path": {"height_A": 0.41, "nearest_neighbours_A": {"Nb": [2.67, 2.67, 2.7]}, "guest_hirshfeld_moment_muB": 0.0, "guest_bader_charge_e": -0.28, "largest_move_of_a_sheet_atom_A": 1.13, "cell_moment_muB": {"rev-vdW-DF2": 0.0, "r²SCAN+rVV10": 1.02, "RPBE": 0.0}, "work_function_of_the_upper_face_eV": 5.82, "energy_of_bending_the_sheet_alone_eV": 2.65}, "path": {"about": "From above to below, in rev-vdW-DF2, without the finer mesh. Energies count from the landing from above, and the images' include the smearing's entropy.", "steps": [{"minimum_eV": 0.0, "height_A": 2.44, "nearest_neighbours_A": {"Nb": [2.99, 3.1, 3.15]}}, {"hop": "climbed", "top_eV": 2.15, "images_height_A": [2.44, 2.13, 1.37, 0.41, -0.23, -0.86, -1.63, -2.25, -2.44], "images_eV": [0.0, 0.67, 1.36, 2.15, 2.05, 1.82, 0.99, 0.51, 0.02], "images_cell_moment_muB": [0, 0, 0, 0, 0, 0, 0, 0, 0]}, {"minimum_eV": 0.0, "height_A": -2.44, "nearest_neighbours_A": {"Nb": [2.99, 3.1, 3.15]}}], "crosses_this_far_from_the_axis_A": 0.0}, "structures": {"about": "Cartesian positions in Å, from rev-vdW-DF2, of the guest and of 24 of the sheet's atoms about its way.", "cell": [[13.329, 0.0, 0.0], [-6.664, 11.543, 0.0], [0.0, 0.0, 17.0]], "empty": ["Nb -1.64 0.95 0.00", "Nb -3.34 3.89 0.00", "S -1.66 2.81 1.55", "S -1.66 2.81 -1.55", "Nb 1.71 -4.84 0.00", "Nb 0.00 -1.89 0.00", "S 1.60 -2.84 1.55", "S 1.60 -2.84 -1.55", "Nb 1.64 0.94 0.00", "S 3.26 0.03 1.55", "S 3.26 0.03 -1.55", "Nb -0.01 3.82 0.00", "S 1.65 2.81 1.55", "S 1.65 2.81 -1.55", "Nb 3.32 -1.92 0.00", "Nb 5.05 0.94 0.00", "Nb 3.34 3.89 0.00", "Nb -5.04 0.94 0.00", "S -3.26 0.03 1.55", "S -3.26 0.03 -1.55", "Nb -1.69 -4.84 0.00", "Nb -3.31 -1.91 0.00", "S -1.61 -2.84 1.55", "S -1.61 -2.84 -1.55"], "landing_from_above": ["Bi -0.21 0.05 2.39", "Nb -1.58 0.91 -0.13", "Nb -3.32 3.85 0.00", "S -1.60 2.79 1.53", "S -1.66 2.85 -1.59", "Nb 1.69 -4.82 0.01", "Nb 0.01 -1.80 -0.08", "S 1.61 -2.79 1.54", "S 1.62 -2.85 -1.57", "Nb 1.57 0.90 -0.07", "S 3.22 0.01 1.54", "S 3.27 0.03 -1.56", "Nb 0.01 3.80 -0.01", "S 1.60 2.79 1.54", "S 1.66 2.82 -1.57", "Nb 3.31 -1.91 0.00", "Nb 5.01 0.95 0.02", "Nb 3.32 3.86 0.02", "Nb -5.00 0.95 0.01", "S -3.22 -0.01 1.53", "S -3.30 0.02 -1.59", "Nb -1.69 -4.81 0.02", "Nb -3.29 -1.91 -0.02", "S -1.62 -2.78 1.54", "S -1.61 -2.85 -1.57"], "top_of_the_path": ["Bi 0.06 -0.03 0.55", "Nb -2.08 1.20 -0.55", "Nb -3.40 3.85 -0.19", "S -1.72 2.84 1.33", "S -1.61 3.07 -1.87", "Nb 1.67 -4.92 -0.02", "Nb 0.01 -2.70 0.79", "S 1.99 -3.13 1.93", "S 1.54 -2.81 -1.24", "Nb 2.34 1.34 0.79", "S 3.70 -0.16 1.93", "S 3.21 0.07 -1.24", "Nb -0.01 3.91 -0.06", "S 1.56 3.27 1.80", "S 1.71 2.75 -1.33", "Nb 3.36 -1.94 0.19", "Nb 5.10 1.01 -0.02", "Nb 3.41 3.91 -0.02", "Nb -5.04 1.01 -0.19", "S -3.32 0.07 1.33", "S -3.47 -0.14 -1.87", "Nb -1.68 -4.90 -0.02", "Nb -3.40 -1.95 -0.06", "S -2.05 -2.99 1.80", "S -1.53 -2.85 -1.33"]}, "run_times": ["relaxation with rev-vdW-DF2 in our DFT code (3 atoms): 11 s on 8 vCPUs (AMD EPYC).", "starting structures, relaxed by the learned potential PET-MAD-S 1.6 (46 atoms): 42 s on 4 vCPUs (AMD EPYC).", "rev-vdW-DF2 relaxations in our DFT code, with searches for lower electronic states, 17 runs (46 to 47 atoms): 75 to 189 s each on 16 vCPUs (AMD EPYC, AMD EPYC 9755, Intel Xeon).", "a search for resting places and paths, by the learned potential PET-MAD-S 1.6 (47 atoms): 315 s on 8 vCPUs (Intel Xeon).", "rev-vdW-DF2 climbing elastic band in our DFT code, with a search for lower electronic states at its top (47 atoms): 325 s on 16 vCPUs (Intel Xeon).", "single points in our DFT code, with searches for lower electronic states, by rev-vdW-DF2, r²SCAN+rVV10, RPBE, 4 runs (1 to 47 atoms): 38 to 1,640 s each on 16 vCPUs (AMD EPYC, Intel Xeon).", "single points in our DFT code, with searches for lower electronic states, by rev-vdW-DF2 (46 atoms): 199 s on 16 vCPUs (Intel Xeon).", "rev-vdW-DF2 relaxation of the solid metal in our DFT code (2 atoms): 13 s on 8 vCPUs (Intel Xeon)."]}